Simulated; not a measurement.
{"formula": "Cs2ZrP2", "space_group": "Ibam", "property": "refractive index and optical absorption", "method": {"name": "r²SCAN+rVV10 by independent particles, moved to HSE06's gap, without excitons, local fields, phonons or spin–orbit coupling", "program": "dft", "known_error": "In our tests on 54 crystals with direct gaps over 1.2 eV, it missed the refractive index measured below the gap by 3% on average, while Abbe numbers were about a quarter too high, and absorption near the edge was often only half the measured."}, "notes": ["The onsets share the error of HSE06's gap. In our tests on 150 semiconductors to which it gave 1 to 4 eV, HSE06 missed the measured gap by 0.3 eV on average, and was up to about 1 eV too narrow in ionic ones.", "Coordinates of k are in the reciprocal axes of the conventional cell."], "caution": "The crystal's structure or ground state is in some doubt; see the notes after the results.", "structure": {"cell": {"a": 7.713, "b": 14.147, "c": 6.825}, "sites": [["Cs", "8j", 0.1361, 0.3449, 0], ["Zr", "4a", 0, 0, 0.25], ["P", "8j", 0.1734, 0.0931, 0]], "relaxed_in": "r²SCAN+rVV10", "starting_structure": "a guess, made by putting other elements into another crystal's structure, and relaxing or resizing it with learned potentials"}, "values": {"refractive_index_at_long_wavelengths": 2.49, "electronic_permittivity": 6.31, "refractive_index_at_589_nm": 2.58, "refractive_index_at_589_nm_by_polarisation": {"along a": 3.14, "along b": 2.64, "along c": 1.95}, "birefringence_at_long_wavelengths": 0.667, "birefringence_at_589_nm": 1.19, "abbe_number": null, "onset_of_direct_absorption_at_1_per_μm_eV": 1.31, "onset_above_band_gap_eV": 0.02, "onset_of_direct_absorption_at_10_per_μm_eV": 1.84, "direct_absorption_at_589_nm_per_μm": 14, "efficiency_of_an_ideal_solar_cell_0.5_μm_thick_by_direct_absorption_percent": 32.4}, "ground_state": {"method": "r²SCAN+rVV10", "program": "dft", "energy_above_hull_meV_per_atom": 15, "magnetic_order": "none"}, "notes_on_the_results": {"notes": ["Every transition is moved up by 0.35 eV, which makes the least direct gap 1.30 eV, as in HSE06. That is also its band gap.", "The transition across r²SCAN+rVV10's least direct gap, at the zone-boundary point k = (0, 1, 0), is allowed: its Kane energy 2|p|²/m is 1.85 eV, as a mean over polarisations (0.00 along a, 0.00 along b and 5.6 along c).", "Some polarisation reaches 1 per μm at 1.30 eV, and at 2.06 eV all of them do, a spread of 0.77 eV. By axis, it is first reached at 2.06 eV along a, 1.61 eV along b and 1.30 eV along c.", "Up to 8 eV, the mean ε₂, smoothed by 0.1 eV, has peaks of 4.0 at 1.9 eV, 7.3 at 4.1 eV and 7.0 at 5.1 eV.", "Light of 589 nm lies above the direct gap, so the index there is the real part of a complex one, which we haven't tested and which can change fast with the wavelength. The mean index doesn't rise from 656 nm to 486, where it is 2.90 and 2.30, so it has no Abbe number.", "The mean indices, the absorption, its onsets and the efficiency are from n and k averaged over the three principal polarisations, whose permittivities are the eigenvalues of the complex tensor. The electronic permittivity is the mean of those eigenvalues in the static limit, and so needn't be the mean index squared. At 589 nm the three polarisations have indices of 1.95, 2.64 and 3.14, and coefficients 4πk/λ of 33, 3.2 and 5.4 per μm. Where the polarisations differ much, a real film or powder can be far from their mean, depending on its grains' size and orientation.", "Sunlight (AM1.5G) offers 35.9 mA/cm² above the band gap of 1.30 eV, of which a film 500 nm thick on a mirror, with no reflection at its front, absorbs 35.2. With only the radiative loss of a perfect absorber with that gap, a film's efficiency would be 32.4%.", "The remaining notes are on the crystal's structure and ground state.", "At its size, the gap in r²SCAN+rVV10 is typically 20 to 40% too narrow, by our tests, and can be under half the real one."]}, "run_times": {"this_property": ["HSE06 single point with band energies (10 atoms, 48 k-points, bands at 5 k-points): 11 s on 16 vCPUs (AMD EPYC).", "r²SCAN+rVV10 single point with independent-particle optics (10 atoms, 96 k-points, 48-point k-mesh for the optics, 113 bands, k·p interpolation between the k-points): 79 s on 4 vCPUs (Intel Xeon).", "r²SCAN+rVV10 single point with independent-particle optics (10 atoms, 96 k-points, 1 k-point for the optics, 28 empty bands): 49 s on 4 vCPUs (Intel Xeon).", "Together these used 11 vCPU-minutes."]}}